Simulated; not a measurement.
{"formula": "NiCr2S4", "space_group": "C2/m", "property": "refractive index and optical absorption", "method": {"name": "r²SCAN by independent particles, moved to HSE06's gap, without excitons, local fields, phonons or spin–orbit coupling", "program": "dft", "known_error": "We have no test on magnets, and in our tests on 54 other crystals with direct gaps over 1.2 eV, it missed the refractive index measured below the gap by 3% on average."}, "notes": ["HSE06 can open a false gap in a magnetic chalcogenide, pnictide or intermetallic compound of V, Cr, Fe, Co or Ni that is really a metal, or make a real gap far too wide: in one of our tests three times the measured one.", "The onsets share the error of HSE06's gap. In our tests on 44 magnetic insulators of 3d metals, HSE06 missed the measured gap, mostly an edge of absorption, by 0.7 eV on average, and was usually too wide.", "The remaining notes are on the crystal's structure and ground state.", "A non-collinear magnetic order, of which none was calculated, may be lower.", "r²SCAN's large moments can open a gap in a chalcogenide or pnictide of Fe, Co or Ni that is really a metal, as FeSe is, though a real gap may also be over twice as wide.", "r²SCAN can choose the wrong magnetic order, or give one to a crystal that really has none."], "caution": "Some of these results are doubtful; see the notes after them.", "structure": {"cell": {"a": 12.468, "b": 3.445, "c": 5.898, "beta": 116.99}, "sites": [["Ni", "2a", 0, 0, 0], ["Cr", "4i", 0.262, 0, 0.2817], ["S", "4i", 0.1208, 0, 0.4475], ["S", "4i", 0.3656, 0, 0.0214]], "relaxed_in": "r²SCAN", "starting_structure": "a measured one from the Crystallography Open Database"}, "values": {"refractive_index_at_long_wavelengths": 3.41, "electronic_permittivity": 11.6, "refractive_index_at_589_nm": 3.88, "refractive_index_at_589_nm_by_polarisation": {"along b": 3.48, "at 56° from c": 3.97, "at 29° from a": 4.18}, "birefringence_at_long_wavelengths": 0.238, "birefringence_at_589_nm": 0.698, "abbe_number": null, "onset_of_direct_absorption_at_1_per_μm_eV": 1.65, "onset_above_band_gap_eV": 0.07, "onset_of_direct_absorption_at_10_per_μm_eV": 1.71, "direct_absorption_at_589_nm_per_μm": 25, "efficiency_of_an_ideal_solar_cell_0.5_μm_thick_by_direct_absorption_percent": 28.4}, "ground_state": {"method": "r²SCAN", "program": "dft", "energy_above_hull_meV_per_atom": 0, "magnetic_order": "antiferromagnetic", "kind_of_order_is_decided_in_this_method": false}, "notes_on_the_results": {"notes": ["Every transition is moved up by 0.90 eV, which makes the least direct gap 1.64 eV, as in HSE06. The band gap in HSE06 is 1.58 eV, and without phonons nothing is absorbed between the two.", "The transition across r²SCAN's least direct gap is forbidden or nearly so: its Kane energy 2|p|²/m is under 0.01 eV. The first transition at that point whose mean Kane energy is 1 eV or more lies 0.35 eV higher. But absorption is strong just above that gap, so the transition across the least direct gap doesn't describe the edge.", "The polarisations' onsets lie close together: their spread, from where one reaches 1 per μm to where all do, is 0.03 eV.", "Up to 9 eV, the mean ε₂, smoothed, has peaks of 11 at 2.4 eV, 11 at 4.0 eV and 11 at 4.7 eV.", "Light of 589 nm lies above the direct gap, so the index there is the real part of a complex one, which we haven't tested and which can change fast with the wavelength. The mean index doesn't rise from 656 nm to 486, where it is 4.23 and 3.32, so it has no Abbe number.", "Sunlight (AM1.5G) offers 26.1 mA/cm² above the band gap of 1.58 eV, of which a film 500 nm thick on a mirror, with no reflection at its front, absorbs 24.0. With only the radiative loss of a perfect absorber with that gap, a film's efficiency would be 28.4%. That is as uncertain as the absorption near the edge.", "The shift exceeds the gap that it corrects, so the strength of the absorption near the edge is uncertain. Where that absorption is strong, the index is uncertain too, even at long wavelengths. In a magnet one shift for all transitions is crude, and those within an ion's own shell, which colour many such crystals, are missing.", "The remaining notes are on the crystal's structure and ground state.", "The magnetic order is undecided, since the lowest states are too close to rank with confidence."]}, "run_times": {"this_property": ["HSE06 single point with band energies (14 atoms, 36 k-points, bands at 3 k-points, spin-polarised): 2.8 min on 16 vCPUs (Intel Xeon).", "r²SCAN single point with independent-particle optics, 2 runs (14 atoms, 225 k-points, spin-polarised): 60 s (1 k-point for the optics, 49 empty bands) and 4.8 min (77 empty bands) on 16 vCPUs.", "Together these used 2.3 vCPU-hours."]}}